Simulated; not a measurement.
{"formula": "CaAl2Si2O7(OH)2·H2O", "space_group": "Cmcm", "property": "the elastic constants, and the bulk, shear and Young's moduli", "method": {"name": "small strains, starting from the crystal as relaxed in BEEF-vdW", "program": "VASP 6.6.1", "run_in": "BEEF-vdW", "as_run": ["VASP strained the relaxed crystal, in BEEF-vdW."], "in_general": "The cell is strained slightly along each independent direction, its atoms are relaxed, and the elastic constants are read from the stresses, in the ground state's own method and magnetic order. The moduli are Hill's means for a dense polycrystal at 0 K. They say how a perfect crystal gives at first, and nothing of when it yields or breaks. Our DFT code, VASP or ABINIT gives the forces and stresses, and our own scripts fit the constants to them. Outside our DFT code they also relax the atoms, and they correct VASP's stress for its cutoff."}, "notes": ["VASP strained the relaxed crystal, in BEEF-vdW."], "caution": "Some of these results are doubtful; see the notes after them.", "values": {"bulk_modulus_in_GPa": null, "shear_modulus_in_GPa": null, "Young's_modulus_in_GPa": null}, "structure": {"cell": {"a": 5.915, "b": 8.935, "c": 13.282}, "sites": [["Ca", "4c", 0, 0.1633, 0.25], ["Al", "8d", 0.25, 0.25, 0], ["H", "8f", 0, 0.0378, 0.5631], ["H", "8f", 0, 0.166, 0.6895], ["Si", "8f", 0, 0.4824, 0.6327], ["O", "4c", 0, 0.4508, 0.25], ["O", "4c", 0, 0.8948, 0.25], ["O", "8f", 0, 0.1441, 0.5511], ["O", "8f", 0, 0.3605, 0.0659], ["O", "16h", 0.2275, 0.3822, 0.6154]], "relaxed_in": "BEEF-vdW", "starting_structure": "a measured one from the Crystallography Open Database"}, "notes_on_the_results": {"notes": ["Stiffness: a strain of about 1% moves atoms by up to 0.25 Å, too far for the stresses to be taken as linear in it, so there are no reliable elastic constants. The crystal is very soft along that motion, or unstable. Atoms of the site O2 move furthest, one of them roughly along a, under the strain ε₃ = −1%, ε₆ = +1.5% (x along a and y in the plane of a and b).", "A linear fit to the stresses all the same gives, in GPa, C₁₁ = 209, C₁₂ = 49.7, C₁₃ = 52.9, C₂₂ = 205, C₂₃ = 65.0, C₃₃ = 265, C₄₄ = 56.0, C₅₅ = 55.5, C₆₆ = −25.6 (atoms relaxed under strains of about 1%, x along a and y in the plane of a and b). By those the crystal would be mechanically unstable. These numbers may be far off, and don't count as results."]}, "run_times": {"this_calculation": ["The learned potential PET-OMat, finite-difference Hessian to precondition DFT's relaxation, 6 runs (38 atoms): 19 to 21 s each on 4 vCPUs (AMD EPYC), summing to 2.0 min.", "VASP, BEEF-vdW relaxation in a fixed cell for the elastic constants, 6 runs (38 atoms, 64 k-points): from 8.7 min (4 steps) to 39 min (11 steps) on 32 vCPUs, summing to 2.6 h.", "Together these used 85 vCPU-hours."]}}